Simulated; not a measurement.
{"fragment": "Rh(cyclo[C(CHCH3)CHCHCHCH])", "formula": "RhC7H8", "face": "Rh(100)", "about": "Part of a network of reactions for the thermal atomic layer deposition of Rh on itself. The slab was cut from the crystal at rev-vdW-DF2's lattice (a = 3.811 Å), and is 7.6 Å thick, with its lowest 60% of atoms held. In rev-vdW-DF2 its surface energy is 14% above that of the lowest face that was tried, (111). In rev-vdW-DF2's tests of this slab with Cl, CO and an adatom, a finer k-mesh than the energies' moved an energy of adsorption by up to 0.01 eV (0.6%), a wider cell (where the site was the same) by 0.007 eV (0.4%), and more held layers by 0.02 eV (1.1%), where the percentages are of those energies' mean size.", "method": "Plane-wave PAW DFT. rev-vdW-DF2 made the structures and vibrations, from starts that learned potentials proposed, and r²SCAN+rVV10, optB88-vdW and RPBE are single points on those structures. optB88-vdW is close kin to rev-vdW-DF2, so their agreement shows little, and RPBE has no dispersion, so it binds large fragments too weakly. A star marks what is adsorbed. Each fragment is alone in its cell on a clean face, where a film that grows is crowded and rough. Energies are electronic, with no zero-point energy unless they say so. The slab is Rh80, with its lowest 48 atoms held, in a cell of 1.16 nm² by 25 Å, with a dipole correction. Its k-mesh is 2×2 shifted for structures and 3×3 for energies, which are extrapolated from a Gaussian smearing of 0.2 eV. Each energy had a search for lower electronic states. rev-vdW-DF2's also tested for a magnet, and the other methods have spin only where it found one. Free molecules and solids were relaxed in rev-vdW-DF2 too, in cells and meshes of their own, and each method has one cutoff for them and the slab. Atoms count as bonded within 1.22 times the sum of their covalent radii plus 0.1 Å, and hollows of different stacking aren't told apart. Wavenumbers are with the slab held still, so by the reduced mass the stretch of a bond to one of its atoms is too low, by up to about half where that atom is much the lighter.", "search": "The learned potential PET-MAD relaxed 112 starts, which were made by docking it at random sites. It then tried 96 changes to the lowest. Another learned potential relaxed 144 more starts. DFT relaxed 4 of the proposed structures.", "known_errors": ["Against 9 binding energies of H, O and small molecules on Ru, Rh and Ir, derived from measurements, the mean absolute error was 0.33 eV (29% of the mean size) in rev-vdW-DF2, 0.49 (43%) in r²SCAN+rVV10, 0.33 (29%) in optB88-vdW and 0.29 (25%) in RPBE. In rev-vdW-DF2, all of them were too strong. RPBE's error is mostly that of NH₃ and two alkanes, which it binds too weakly or not at all. In rev-vdW-DF2, 7 differences between them of over 0.2 eV (0.61 on average) were 25% off, and 100% had the right sign. So rev-vdW-DF2 missed our pass mark (0.2 eV and 25%, with differences under 50% off and 85% right in sign). Trends between faces are barely tested. No measured case had a halogen, a precursor or a large ligand, or was on Mo or a compound.", "In all 26 whole reactions that were checked against tabulated enthalpies (of metal halides, carbonyls and RuO₄), all four methods put the way from the gaseous precursor to the film too far uphill, by a mean 1.6 to 1.9 eV a molecule (47% to 57% of the mean size). Their spread doesn't show this error, and how it's shared among the steps is unknown.", "A random 75 early fragments were searched again, about three times as hard and from another seed. In rev-vdW-DF2 that found a state over 0.1 eV lower (3% of a mean formation energy) in 6 of them, by at most 0.8 eV. The larger ones among them had had about 50 to 65 starts on PET-MAD, where later ones have 112."], "first_starts_that_became_something_else_on_PET-MAD": {"Rh(cyclo[C(CHCH3)CCHCHCH])* + H*": 2, "Rh(cyclo[C(CHCH3)CHCCHCH])* + H*": 1, "Rh(CH3CHCCHCHCHC)* + H*": 1}, "formation_energy_eV": {"reaction": "Rh(solid) + 7 CH4(g) → Rh(cyclo[C(CHCH3)CHCHCHCH])* + 10 H2(g)", "rev-vdW-DF2": 5.22, "r²SCAN+rVV10": 5.75, "optB88-vdW": 5.25, "RPBE": 7.74, "range": "2.52 eV, 42% of their mean size (0.53 eV without RPBE)", "signs": "agree"}, "in_rev-vdW-DF2": {"bonded": "Rh to 4 Rh; C to 1 Rh (×5)", "bonds_to_the_slab_Å": {"Rh1–Rh(s)": [2.49, 2.51, 2.52, 2.64], "C8–Rh(s)": [2.2], "C9–Rh(s)": [2.15], "C11–Rh(s)": [2.27], "C13–Rh(s)": [2.19], "C15–Rh(s)": [2.13]}, "own_bonds_Å": {"Rh1–C6": 2.06, "C2–C6": 1.52, "C6–C8": 1.48, "C8–C9": 1.49, "C9–C11": 1.46, "C11–C13": 1.44, "C8–C15": 1.49, "C13–C15": 1.47}, "bader_charge_e": -0.17, "bader_charges_e": {"Rh1": 0.08, "C2": 0.01, "C6": -0.09, "C8": -0.07, "C9": -0.1, "C11": -0.09, "C13": -0.09, "C15": -0.1}, "work_function_eV": {"clean": 5.37, "with_it": 4.36}, "d_band_centre_of_the_bonded_atoms_when_clean_eV": -1.69, "largest_move_of_a_slab_atom_Å": 0.18, "wavenumbers_cm-1": "58 94 99 107 148 158 181 199 241 296 325 379 442 466 576 599 634 747 756 778 786 818 858 874 941 955 967 1012 1026 1031 1119 1163 1219 1272 1302 1321 1339 1349 1429 1435 2894 2897 2966 2999 3023 3038 3078 3099", "poses_and_their_eV_above_it_on_the_structures_mesh": [["Rh to 4 Rh; C to 1 Rh (×5)", 0.0], ["Rh to 4 Rh; C to 1 Rh (×4)", 0.29]], "structure_Å": "Rh1 0.00 0.00 1.68; C2 -0.08 -1.94 3.79; H3 0.36 -2.54 4.61; H4 -0.76 -1.21 4.26; H5 -0.69 -2.61 3.17; C6 1.00 -1.24 2.99; H7 1.56 -0.48 3.57; C8 1.91 -2.06 2.16; C9 3.36 -1.74 2.07; H10 3.75 -0.86 2.59; C11 4.09 -3.01 2.11; H12 5.12 -3.08 2.46; C13 3.15 -4.09 2.11; H14 3.36 -5.09 2.51; C15 1.78 -3.54 2.06; H16 0.98 -4.05 2.60; Rh(s) -1.42 -1.29 0.04; Rh(s) -1.48 1.44 0.03; Rh(s) 1.36 -1.42 0.12; Rh(s) 1.27 1.39 0.05; Rh(s) 3.99 -1.33 0.06; Rh(s) 4.01 -4.06 0.10; Rh(s) 1.30 -4.04 0.05"}, "notes_on_the_results": {"doubts": ["It has a ring that lies on the slab, and holds its Rh by only one carbon, so it's well on the way to splitting."]}, "run_times": ["a search for a fragment's poses with the learned potential PET-MAD (96 atoms): 1,133 s on 16 vCPUs (AMD EPYC).", "relaxations with a learned potential, and not DFT (96 atoms): 18 s on one shared H100.", "rev-vdW-DF2 relaxation of a slab, 5 runs (80 to 96 atoms): 67 to 716 s each on 16 vCPUs (AMD EPYC, Intel Xeon).", "rev-vdW-DF2 single point on a slab, with a search for lower electronic states, 3 runs (80 to 96 atoms): 36 to 870 s each on 16 vCPUs (AMD EPYC, Intel Xeon).", "r²SCAN+rVV10 single point on a slab, with a search for lower electronic states, 2 runs (80 to 96 atoms): 157 to 304 s each on 16 vCPUs (AMD EPYC).", "optB88-vdW single point on a slab, with a search for lower electronic states, 2 runs (80 to 96 atoms): 117 to 129 s each on 16 vCPUs (Intel Xeon).", "RPBE single point on a slab, with a search for lower electronic states, 2 runs (80 to 96 atoms): 153 to 211 s each on 16 vCPUs (Intel Xeon).", "rev-vdW-DF2 force constants of an adsorbate by finite differences in the DFT code, 3 runs (96 atoms): 583 to 1,405 s each on 16 vCPUs (AMD EPYC, Intel Xeon)."]}